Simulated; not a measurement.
{"formula": "Mg2SnSiP4", "space_group": "I-4", "property": "point defect", "of": {"defect": "As on Si's site"}, "method": {"name": "HSE06 supercell at one k-point, with the atoms held where r²SCAN left them after a search in PBEsol, and corrected for its size", "program": "VASP 6.6.1, with our DFT code for the band gap and the permittivities, and pydefect 0.10.1 for the correction", "known_error": "Twenty donors' levels were 0.13 eV from measured ones on average, but the eight deeper than 0.1 eV were 0.3 off and the worst 1.2."}, "notes": ["Charges from +1 to −1 were calculated, in a supercell of 48 atoms whose images lie 10.7 Å apart. There, at one mean-value k-point, away from Γ, VASP relaxed eight defect structures with PBEsol, and then, with r²SCAN, the best at each charge that the defect held. A relaxation stops, often at its first step in the second functional, once it is predicted to gain under 4 meV more in the first or 8 meV in the second, and that gain is counted. One that runs out of steps may have up to 50 meV left. The size correction (after Kumagai and Oba) uses a static permittivity of 10.3 to 10.9 by axis.", "VASP then ran HSE06 on three of the defect's structures and on the perfect cell, with the atoms held. Those are the states that were stable in r²SCAN or might become so, and the hybrid hasn't tested any other charge. The valence-band top is the perfect cell's highest level, moved by r²SCAN's step from its k-point to the true top, and the gap of 2.3 eV is HSE06's by our DFT code. These values leave out spin–orbit coupling, which hardly changes the ground state's gap.", "Only the nearest neighbours are listed, so longer bonds may be left out.", "The remaining notes are on the crystal's structure and ground state.", "The gap in r²SCAN is typically 20 to 30% too narrow, by our tests."], "structure": {"cell": {"a": 5.8, "c": 10.888}, "sites": [["Mg", "2a", 0, 0, 0], ["Mg", "2c", 0, 0.5, 0.25], ["Sn", "2b", 0, 0, 0.5], ["Si", "2d", 0, 0.5, 0.75], ["P", "8g", 0.2287, 0.273, 0.8661]], "relaxed_in": "r²SCAN", "starting_structure": "a calculated one from the Open Quantum Materials Database"}, "values": {"host_band_gap_eV": 2.34, "stable_charges": [1, 0, -1], "transition_levels": [{"charges": "+1/0", "above_valence_band_eV": 1.7, "below_conduction_band_eV": 0.64}, {"charges": "0/-1", "above_valence_band_eV": 2.08, "below_conduction_band_eV": 0.26}]}, "ground_state": {"method": "r²SCAN", "program": "our DFT code", "energy_above_hull_meV_per_atom": 4, "magnetic_order": "none"}, "notes_on_the_results": {"notes": ["As the Fermi level rises through the gap, the defect's charge goes from +1 to 0, then −1. (+1/0) lies 1.70 eV above the valence-band top and 0.64 eV below the conduction-band bottom. (0/−1) lies 2.08 eV above the valence-band top and 0.26 eV below the conduction-band bottom.", "Counting from the valence-band top, the study from r²SCAN's energies, in the same gap, has (+1/0) at 1.59 eV; (0/−1) at 2.02 eV.", "At a charge of +1, it has 4 P at 2.32 Å, where Si had 4 P at 2.26 Å. At a charge of 0, with one unpaired electron and 82% of the atoms' spin on one As and four P, it has 4 P at 2.39 Å, where Si had 4 P at 2.26 Å. At a charge of −1, it has 4 P at 2.44 to 2.47 Å, where Si had 4 P at 2.26 Å."]}, "run_times": {"this_property": ["Our DFT code, r²SCAN single point (8 atoms, 4×4×4 k-mesh): 6 s on 4 vCPUs (AMD EPYC).", "Our DFT code, HSE06 single point with band energies (8 atoms, 4×4×4 k-mesh, bands at 2 k-points): 41 s on 16 vCPUs (AMD EPYC).", "Our DFT code, r²SCAN single point with band energies (8 atoms, 5×5×5 k-mesh, bands at 4 k-points): 9 s on 4 vCPUs (AMD EPYC).", "Our DFT code, r²SCAN DFPT Γ-point phonons, permittivity and Born charges with their ground state (8 atoms, 75 k-points, further k-points of its own for the field's response): 23 s on 16 vCPUs (AMD EPYC).", "pydefect, finite-size charge corrections, 14 runs: 2 to 3 s each on 4 vCPUs (AMD EPYC), summing to 39 s.", "Its runs, timed or not, include those on the perfect crystal, and the semilocal search for the defect's structures."]}}